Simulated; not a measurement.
{"series": "HfCpCl* → HfCl* + (Cp)* (Cp is cyclopentadienyl, C5H5), on the clean faces of conductors", "what_changes": "the face", "about": "These values are gathered from the members' own records, and the series may have further members that aren't given here. A pair of members is compared in the methods that have both. The methods disagree on it if two put it in opposite orders, each by more than any stated margin, and it's otherwise too close to tell if one is within that margin. Signs are counted likewise. A percentage is null where the mean size is within the margin. Agreement between methods doesn't show that they're right.", "quantities": [{"quantity": "the reaction's energy, in eV", "methods_and_checks": ["Plane-wave PAW DFT. rev-vdW-DF2 made the structures and vibrations, from starts that learned potentials proposed, and r²SCAN+rVV10, optB88-vdW and RPBE are single points on those structures. optB88-vdW is close kin to rev-vdW-DF2, so their agreement shows little, and RPBE has no dispersion, so it binds large fragments too weakly. A star marks what is adsorbed. Each fragment is alone in its cell on a clean face, where a film that grows is crowded and rough. Energies are electronic, with no zero-point energy unless they say so. Against 9 binding energies of H, O and small molecules on Ru, Rh and Ir, derived from measurements, the mean absolute error was 0.33 eV (29% of the mean size) in rev-vdW-DF2, 0.49 (43%) in r²SCAN+rVV10, 0.33 (29%) in optB88-vdW and 0.29 (25%) in RPBE. In rev-vdW-DF2, all of them were too strong. RPBE's error is mostly that of NH₃ and two alkanes, which it binds too weakly or not at all. In rev-vdW-DF2, 7 differences between them of over 0.2 eV (0.61 on average) were 25% off, and 100% had the right sign. So rev-vdW-DF2 missed our pass mark (0.2 eV and 25%, with differences under 50% off and 85% right in sign). Trends between faces are barely tested. No measured case had a halogen, a precursor or a large ligand, or was on Mo or a compound. In all 26 whole reactions that were checked against tabulated enthalpies (of metal halides, carbonyls and RuO₄), all four methods put the way from the gaseous precursor to the film too far uphill, by a mean 1.6 to 1.9 eV a molecule (47% to 57% of the mean size). Their spread doesn't show this error, and how it's shared among the steps is unknown."], "members": [{"member": "HfN(100)", "rev-vdW-DF2": 1.3, "r²SCAN+rVV10": 1.2, "optB88-vdW": 1.18, "RPBE": 1.43}, {"member": "HfSi(210)", "rev-vdW-DF2": 1.46, "r²SCAN+rVV10": 1.76, "optB88-vdW": 1.43, "RPBE": 1.54}], "agreement": {"margin": 0.05, "all methods but RPBE": {"on_each_member's_sign": {"agree": 2, "disagree": 0}, "on_each_pair's_order": {"agree": 1, "disagree": 0}}, "all methods": {"on_each_member's_sign": {"agree": 2, "disagree": 0}, "on_each_pair's_order": {"agree": 1, "disagree": 0}}, "r²SCAN+rVV10 against rev-vdW-DF2": {"on_each_member's_sign": {"agree": 2, "disagree": 0}, "on_each_pair's_order": {"agree": 1, "disagree": 0}, "mean_difference": 0.1, "mean_absolute_difference_as_percent_of_the_mean_size": 14.5, "mean_absolute_difference_in_changes_between_members_as_percent_of_their_mean_size": 250.0}, "optB88-vdW against rev-vdW-DF2": {"on_each_member's_sign": {"agree": 2, "disagree": 0}, "on_each_pair's_order": {"agree": 1, "disagree": 0}, "mean_difference": -0.075, "mean_absolute_difference_as_percent_of_the_mean_size": 5.4, "mean_absolute_difference_in_changes_between_members_as_percent_of_their_mean_size": 56.3}, "RPBE against rev-vdW-DF2": {"on_each_member's_sign": {"agree": 2, "disagree": 0}, "on_each_pair's_order": {"agree": 1, "disagree": 0}, "mean_difference": 0.105, "mean_absolute_difference_as_percent_of_the_mean_size": 7.6, "mean_absolute_difference_in_changes_between_members_as_percent_of_their_mean_size": 31.2}}}, {"quantity": "the barrier, as the rise from the reactants to the highest of them, the top and the products, in eV", "methods_and_checks": ["Plane-wave PAW DFT. rev-vdW-DF2 made the structures and vibrations, from starts that learned potentials proposed, and r²SCAN+rVV10, optB88-vdW and RPBE are single points on those structures. optB88-vdW is close kin to rev-vdW-DF2, so their agreement shows little, and RPBE has no dispersion, so it binds large fragments too weakly. A star marks what is adsorbed. Each fragment is alone in its cell on a clean face, where a film that grows is crowded and rough. Energies are electronic, with no zero-point energy unless they say so. Against 15 barriers of small molecules on Ru, Rh, Ir and NiAl, derived from measurements (three are those of functionals that match molecular beams, one of them RPBE), the mean absolute error was 0.41 eV (46% of the mean size) in rev-vdW-DF2, 0.50 (55%) in r²SCAN+rVV10, 0.35 (39%) in optB88-vdW and 0.16 (18%) in RPBE. On average rev-vdW-DF2 put the 7 from the gas 0.56 eV (77%) too low, the 5 splittings on the surface 0.29 eV (31%) too low and the 3 recombinations 0.28 eV (22%) too high. In rev-vdW-DF2, 29 differences between them of over 0.2 eV (0.87 on average) were 58% off, and 86% had the right sign. So rev-vdW-DF2 missed our pass mark (0.2 eV and 25%, with differences under 50% off and 85% right in sign). RPBE met it. Trends between faces are barely tested. No measured case had a halogen, a precursor or a large ligand, or was on Mo or a silicide. In all 26 whole reactions that were checked against tabulated enthalpies (of metal halides, carbonyls and RuO₄), all four methods put the way from the gaseous precursor to the film too far uphill, by a mean 1.6 to 1.9 eV a molecule (47% to 57% of the mean size). Their spread doesn't show this error, and how it's shared among the steps is unknown."], "members": [{"member": "HfN(100)", "note": "On the lowest proposed path DFT couldn't converge this step's saddle, so the barrier is only an estimate, which may be too high or too low.", "rev-vdW-DF2": 2.0, "r²SCAN+rVV10": 1.92, "optB88-vdW": 1.85, "RPBE": 1.85}, {"member": "HfSi(210)", "rev-vdW-DF2": 2.08, "r²SCAN+rVV10": 2.33, "optB88-vdW": 1.98, "RPBE": 1.92}], "agreement": {"margin": 0.05, "all methods but RPBE": {"on_each_member's_sign": {"agree": 2, "disagree": 0}, "on_each_pair's_order": {"agree": 1, "disagree": 0}}, "all methods": {"on_each_member's_sign": {"agree": 2, "disagree": 0}, "on_each_pair's_order": {"agree": 1, "disagree": 0}}, "r²SCAN+rVV10 against rev-vdW-DF2": {"on_each_member's_sign": {"agree": 2, "disagree": 0}, "on_each_pair's_order": {"agree": 1, "disagree": 0}, "mean_difference": 0.085, "mean_absolute_difference_as_percent_of_the_mean_size": 8.1, "mean_absolute_difference_in_changes_between_members_as_percent_of_their_mean_size": 412.5}, "optB88-vdW against rev-vdW-DF2": {"on_each_member's_sign": {"agree": 2, "disagree": 0}, "on_each_pair's_order": {"agree": 1, "disagree": 0}, "mean_difference": -0.125, "mean_absolute_difference_as_percent_of_the_mean_size": 6.1, "mean_absolute_difference_in_changes_between_members_as_percent_of_their_mean_size": 62.5}, "RPBE against rev-vdW-DF2": {"on_each_member's_sign": {"agree": 2, "disagree": 0}, "on_each_pair's_order": {"agree": 1, "disagree": 0}, "mean_difference": -0.155, "mean_absolute_difference_as_percent_of_the_mean_size": 7.6, "mean_absolute_difference_in_changes_between_members_as_percent_of_their_mean_size": 12.5}}}]}